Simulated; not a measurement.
{"title": "Selective deposition: Ru(EtCp)₂ [bis(ethylcyclopentadienyl)ruthenium] on a layer of the inhibitor pyrrole on bare Cu(111)", "layer": {"each_molecule_binds_by": "pyrrole → C₄H₄N* + ½ H₂", "molecules_in_the_full_cell": 6, "molecules_per_nm2": 4.0, "note": "The layer is taken as given here, whether or not it would form and last at a process's temperature."}, "notation": "A star marks what is bound to the surface, and an inhibitor's group is written as its formula in square brackets.", "series": [{"series": "Selective deposition: Ru(EtCp)₂ [bis(ethylcyclopentadienyl)ruthenium] on a layer of pyrrole on each surface", "what_changes": "the surface"}, {"series": "Selective deposition: each precursor on a layer of pyrrole on bare Cu(111)", "what_changes": "the precursor"}, {"series": "Selective deposition: Ru(EtCp)₂ [bis(ethylcyclopentadienyl)ruthenium] on a layer of each inhibitor on bare Cu(111)", "what_changes": "the inhibitor"}], "method": {"slab": "The slab was cut from the bulk crystal, with 4 atomic layers. The lowest 2 are held at the bulk's places. Its pattern was then repeated in a wider cell. Learned potentials proposed the layer's packing. For this record DFT relaxed all but the 54 held atoms of the slab's 162 (Cu₁₀₈C₂₄H₂₄N₆), in a periodic cell of 13.08 by 13.08 Å at 120° (1.48 nm²) that is 30 Å high. Those atoms and that height are the full layer's.", "dft": "Plane-wave PAW DFT, with a cutoff of 510 eV (around which the plane waves fade out), a 2×2 mesh of k-points shifted from Γ by 0.5 and 0.5 of a step, Gaussian smearing of 0.2 eV and a dipole correction. Each gas is one molecule in a box, at the same cutoff. Structures were converged on r²SCAN+rVV10's own forces, to 0.05 eV/Å, or at worst 0.1, unless a doubt says otherwise, by our optimiser, in which a learned potential only chooses the next point. Each energy is then a single point with a search for lower electronic states, magnetic ones included. The values in optB88-vdW and rev-vdW-DF2 are such single points on r²SCAN+rVV10's structures, and not those methods' own minima or saddles.", "search": "The structures were proposed by the potential PET-MAD (PET-MAD-S 1.6, learned from r²SCAN without spin), with D3(BJ) added. For binding, the whole precursor was dropped on the layer from up to 28 starts, and the lowest were briefly annealed with the layer. A reaction's own start counts as bound too, unless the potential's way in to it has a hump that would hinder it. A lower start behind such a hump is noted, or listed as a reaction if it binds by over 1.8 eV. Each search's energies count from the lowest, in DFT, of a few forms of the layer alone, among them any lower one that it had itself made. These reactions were searched, unless a note says otherwise: up to three sorts with the face itself, at the roomiest places that the layer leaves, and the likeliest of a few sorts of attack on the inhibitor. For each, the precursor was lowered into the layer from up to 28 starts, held with its bonds half made, and annealed. The lowest structures were climbed to saddles, or scanned along those bonds. Where the top was low, the precursor was also drawn back out by stages, to look for a higher point on its way in. DFT then converged the best path's top and its products, but didn't follow the path between them. A saddle has a negative curvature in DFT along the reacting bonds, and may have soft unstable motions besides. Where none was reached, the top is a structure that springs held, without the springs' energy, which can lie above or below the true saddle. Where the way in has a top too, the values are for the one whose free energy at 500 K is estimated to be higher, and each rate takes whichever is higher by its own method and temperature. A second learned potential also annealed some of the best structures, and its structure is used where DFT found that clearly lower. A lower pose or path, or another reaction altogether, may exist.", "states": "All of these are r²SCAN+rVV10's, unless a key names another method. An atom's number is its place in the cell, and a bonded neighbour is any atom within about 1.3 times the sum of the covalent radii, which at a saddle can be a mere contact. Energies count from the surface before the step, with any arriving gas far away. The dipole is the whole cell's, and is positive where its positive end is on top. The room above a site is the mean distance to the inhibitors' nearest heavy atom from points 1.5, 3 and 4.5 Å above it, each counted up to 6 Å. Positions are those of the precursor and the atoms that hold it, with the vacuum along +z.", "rates": "Rates are by transition-state theory, from each named method's energies on r²SCAN+rVV10's structures, with a value for each temperature. The spread is the range of the methods' logarithms. rev-vdW-DF2 and optB88-vdW are close kin, so their agreement shows little. Gases are ideal, with their translation, rigid rotation, symmetry number and spin. Estimated vibrations come from a rule of ours, which turns a gas's rigid motions into soft vibrations and is fitted to calculated ones, so their prefactors are only typical ones. On 919 calculated states, most of them outside that fit, it misses the free energy's thermal part by 12% on average (about 13-fold in a rate at 280 °C), and by far more with bulky ligands, so it's shifted to match a like calculated state where there is one. For a bulky precursor that is bonded or reacting on an insulator's layer, that shift instead comes from fits of ours to how tightly its structure is held, made on about 4,000 calculated states. With each face left out in turn, they miss those states' thermal part by 5% on average (about threefold in a rate at 250 °C). They're less sure in the most crowded states, and at a top that is no saddle. On a conductor's layer the same fits are used, and are less sure, since they were made on insulators. They're corrected there by half of their mean miss on the clean face, for that precursor or else for others. Every site is taken to cover 0.2 nm², to match the calculated one, to ignore its neighbours and to trap each molecule that strikes it while it's empty. Desorption follows from that by detailed balance. “At once” marks a constant over kT/h, about 10¹³ s⁻¹, where this theory fails and no spread is given. A reaction's rate is how fast an unreacted site is converted for good, if that were its only reaction. A product can fall back until its by-product leaves, or until a further step uses it up, which is assumed to take a second. Only the time that a site spends unreacted is counted, so a rate can exceed that step's. An H atom that splits off an arriving molecule on a metal is assumed not to return. The rate includes the wait for a molecule, so it can't exceed the collisions, and methods that all reach that limit may still differ on the barrier. Tunnelling, other conformers and a weakly bound molecule's free gliding are left out, so the spread isn't the whole error. These are single steps on an ideal face, and not rates of growth."}, "known_errors": ["This method's transition states missed our check against measurements: r²SCAN+rVV10 put 18 of 19, mostly of small molecules on silicon and metals, lower against the gas than experiments do, and was off by 0.38 eV on average (76% of their mean size, or 3.7 decades in a rate at 250 °C), and rev-vdW-DF2 by 0.30 eV (59%). A second check judged r²SCAN+rVV10's mean errors by pass marks that we fixed beforehand. Its measurements are mostly of small molecules, and its desorptions mostly of weakly bound ones, near 200 K. The 55 free-energy barriers to desorption from metals were 22% off, mostly too high, which passes, but is no better than guessing one value for all (rev-vdW-DF2 was 30% off, mostly too low, and misses). Without Au and Ag r²SCAN+rVV10's error is 32%, which would miss. The 31 on bare oxides and graphite were 18% off, which passes (rev-vdW-DF2 was 29% off, and misses). The 20 prefactors of desorption were 1.5 decades off, mostly too high, which only just passes, but is no better than guessing one value for all. The 16 free-energy barriers to a first reaction on metals were 26% off, mostly too low, which misses (rev-vdW-DF2 was 26% off, mostly too low, and misses). The 14 free-energy barriers to a layer's decomposition on metals were 51% off, mostly too high, which misses, and is no better than guessing one value for all (rev-vdW-DF2 was 50% off, and misses). The worst was four times too high, in a perfect layer that left its fragments no free site, and 3 more layers gave no value. The 10 chances that a precursor reacts at a collision were 4.2 decades off, too high in 8, which misses, and is no better than guessing one value for all (rev-vdW-DF2 was 4.0 decades off, too high in 8, and misses). About half of those references are our estimates from the dose that saturates a face, whereas the calculation is for its best site. The 12 chances that H₂ or CH₄ reacts at a collision with a metal were 1.6 decades off, too high in 12, which passes (rev-vdW-DF2 was 1.0 decades off, too high in 10, and passes). The 43 full layers' densities were 27% off, which misses. On metals the outcome was right for 42 of 43 molecules that react on heating, and 18 of 27 that leave whole, which misses. Another 5 of its slowest cases hadn't ended. No rate was checked for a precursor of Mo, Ru or Hf, on a native oxide, or for any precursor on a layer.", "The layer is one packing in a small periodic cell, on an ideal slab, and a missing molecule repeats in every cell. A real layer has a range of gaps, and boundaries and dirt, and can spread aside to make room. A co-reactant can also change it, as by hydrolysing a silane's remaining ligands. So these numbers don't say whether a real film grows. No barrier in a layer has been checked against a measurement.", "Forty cases on layers were searched again, from another seed and with twice the effort. In r²SCAN+rVV10, 76 bound states moved by 0.06 eV on average (5% of the binding), and three were lower by 0.2 to 0.9 eV. 126 reactions' tops moved by 0.15 eV (13% of their mean distance from the gas's level): 12 were lower by 0.2 to 1.3 eV, and 14 higher by 0.2 to 1.0. So the fastest rate at 250 °C moved over a hundredfold on 17 of 75 faces. Both searches share their potentials and their rules for sites, and can miss the same path.", "Outside the rates, energies are electronic ones, extrapolated to no smearing, with no zero-point, thermal or entropy terms and no spin–orbit coupling. They hold for this slab and coverage, and the slab's size wasn't varied for this case.", "These are calculated steps on ideal slabs, and no forecast of whether or where a film grows, even where the methods agree. A rule that we built on such steps called 22 of 50 published cases of selective deposition rightly (44%), where always saying “no selectivity” gets 25."], "on_the_full_layer": {"the_layer_alone": {"room_above_the_roomiest_site_Å": 3.1, "work_function_eV": 4.48, "dipole_e_Å": 0.39}, "binding": {"value": {"quantity": "adsorption energy of the whole precursor, which is negative where it binds", "eV": {"r²SCAN+rVV10": -1.01, "optB88-vdW": -1.24, "rev-vdW-DF2": -0.93}, "agreement": "The slab's 3 methods with dispersion agree on the sign, and span 0.31 eV, or 31% of r²SCAN+rVV10's value."}, "held_by": "no bond or hydrogen bond, going by distances", "shortest_distances_Å": {"its H to an inhibitor's N": 2.52}, "height_of_its_Ru_above_the_undisturbed_layer's_highest_heavy_atom_Å": 2.0, "bader_charge_of_the_bound_molecule_e": 0.04}, "reactions": [{"sort": "scission of its Ru–EtCp bond", "equation": "Ru(EtCp)₂ → Ru(EtCp)* + EtCp*"}, {"sort": "scission of one of its C–H bonds", "equation": "Ru(EtCp)₂ → C₁₄H₁₇Ru* + H*, by C–H scission", "outcome": "DFT converged a saddle, which in the learned potential leads from the whole precursor to the products. On the way in between the inhibitors, the potential found no hump that lay above both its own top of the reaction and a level 1.1 eV under the gas.", "doubts": ["Some of these results are doubtful; see the notes after them."], "values": [{"quantity": "energy of the saddle, from the layer and the gas apart", "eV": {"r²SCAN+rVV10": 1.04, "optB88-vdW": 0.72, "rev-vdW-DF2": 1.08}, "agreement": "The slab's 3 methods with dispersion agree on the sign, and span 0.36 eV, or 35% of r²SCAN+rVV10's value."}, {"quantity": "barrier, from the bound precursor to the saddle", "eV": {"r²SCAN+rVV10": 2.05, "optB88-vdW": 1.96, "rev-vdW-DF2": 2.0}, "agreement": "The slab's 3 methods with dispersion span 0.09 eV, or 4% of r²SCAN+rVV10's value."}, {"quantity": "that top less the same reaction's on the clean face, each from its own reactants apart, in its own cell and at its own best site, which needn't be the same one", "eV": {"r²SCAN+rVV10": 1.08, "optB88-vdW": 0.54, "rev-vdW-DF2": 0.74}, "agreement": "The slab's 3 methods with dispersion agree on the sign, and span 0.54 eV, or 50% of r²SCAN+rVV10's value."}, {"quantity": "reaction energy with all the products on the surface, from the layer and the gas apart", "eV": {"r²SCAN+rVV10": 0.18, "optB88-vdW": -0.11, "rev-vdW-DF2": 0.19}, "agreement": "The slab's 3 methods with dispersion disagree on the sign, and span 0.30 eV, or 167% of r²SCAN+rVV10's value."}], "states": [{"state": "the reaction's top", "energy_eV": 1.04, "lengths_Å": {"C166–H172": 2.03, "H172–Cu88": 1.74, "C166–Cu88": 3.36}, "height_of_its_Ru_above_the_undisturbed_layer's_highest_heavy_atom_Å": 1.7, "bonded_neighbours_Å": {"Cu88": "H172 1.74, 9 Cu at 2.44 to 2.55", "C166": "H173 1.08, C165 1.42, C167 1.48", "H172": "Cu88 1.74, Cu85 1.81"}, "bader_charges_e": {"Cu88": 0.07, "C166": -0.02, "H172": -0.26}, "work_function_eV": 3.69, "dipole_e_Å": 1.04}, {"state": "the products on the surface", "energy_eV": 0.18, "lengths_Å": {"C166–H172": 7.71, "H172–Cu88": 1.72, "C166–Cu88": 7.73}, "height_of_its_Ru_above_the_undisturbed_layer's_highest_heavy_atom_Å": 2.4, "bonded_neighbours_Å": {"Cu88": "H172 1.72, 9 Cu at 2.46 to 2.53", "C166": "H173 1.09, C165 1.41, C167 1.49, Ru163 2.35", "H172": "Cu88 1.72, Cu85 1.73, Cu87 1.74"}, "bader_charges_e": {"Cu88": 0.07, "C166": -0.05, "H172": -0.31}, "work_function_eV": 2.49, "dipole_e_Å": 2.02}], "positions_Å": {"the reaction's top": "Cu85 2.91 4.99 12.16; Cu88 5.04 3.81 12.17; Ru163 5.18 4.28 18.06; C164 4.76 2.63 16.74; C165 5.03 3.81 15.94; C166 4.07 4.61 15.28; C167 4.39 6.01 14.94; C168 6.39 4.22 16.24; C169 6.94 3.28 17.16; C170 5.94 2.31 17.46; H171 3.83 2.09 16.75; H172 3.80 3.99 13.37; H173 3.03 4.31 15.37; H174 4.57 6.59 15.85; H175 3.58 6.50 14.41; H176 5.32 6.09 14.35; H177 6.91 5.08 15.83; H178 7.94 3.30 17.56; H179 6.06 1.47 18.13; C180 5.50 4.79 20.15; C181 5.54 6.01 19.40; C182 6.67 6.99 19.34; C183 8.06 6.37 19.28; C184 4.27 6.14 18.77; C185 3.45 5.03 19.14; C186 4.21 4.20 20.00; H187 6.32 4.38 20.74; H188 6.51 7.64 18.48; H189 6.59 7.64 20.22; H190 8.17 5.76 18.38; H191 8.24 5.73 20.15; H192 8.82 7.14 19.26; H193 3.98 6.95 18.11; H194 2.43 4.86 18.81; H195 3.88 3.27 20.45"}, "notes_on_the_results": {"doubts": ["Its product has a RuC₁₄H₁₇ with no bond to the face or the layer. Whether that would stay wasn't calculated."]}}, {"sort": "an attack at the N that anchors the inhibitor, with a ligand going to the face's Cu", "equation": "[C₄H₄N]* + Ru(EtCp)₂ → EtCp* + [C₄H₄N]Ru(EtCp)*", "outcome": "Its products didn't keep their bonds as DFT relaxed them."}], "rates": {"celsius": [150, 250, 350], "gas_pressure_Pa": 10, "log10_collisions_with_a_site_per_second": [4.2, 4.1, 4.1], "the_whole_molecule": {"vibrations": "estimated", "entropy_of_adsorption_J_per_mol_K_at_250_C_and_1_bar": -198, "desorption": {"log10_prefactor_per_second_at_250_C": 18.2, "arrhenius_activation_energy_eV_at_250_C": {"r²SCAN+rVV10": 0.9, "rev-vdW-DF2": 0.81, "optB88-vdW": 1.13}, "log10_rate_constant_per_second": {"r²SCAN+rVV10": [7.5, 9.6, 11.0], "rev-vdW-DF2": [8.5, 10.4, 11.7], "optB88-vdW": [4.7, 7.3, 9.1], "spread": [3.8, 3.1, 2.6]}}, "log10_share_of_sites_taken_if_it_did_not_react": {"r²SCAN+rVV10": [-3.3, -5.4, -6.9], "rev-vdW-DF2": [-4.4, -6.3, -7.6], "optB88-vdW": [-0.7, -3.2, -5.0], "spread": [3.7, 3.1, 2.6]}}, "reactions": [{"equation": "Ru(EtCp)₂ → Ru(EtCp)* + EtCp*"}, {"equation": "Ru(EtCp)₂ → C₁₄H₁₇Ru* + H*, by C–H scission", "note": "By r²SCAN+rVV10 at 150 °C its H could return within a second, so its rate holds only if that H is carried off.", "vibrations": "estimated", "over_its_transition_state_from_the_bound_molecule": {"log10_prefactor_per_second_at_250_C": 13.1, "arrhenius_activation_energy_eV_at_250_C": {"r²SCAN+rVV10": 1.87, "rev-vdW-DF2": 1.83, "optB88-vdW": 1.78}, "log10_rate_constant_per_second": {"r²SCAN+rVV10": [-9.2, -4.9, -2.0], "rev-vdW-DF2": [-8.6, -4.5, -1.6], "optB88-vdW": [-8.1, -4.1, -1.3], "spread": [1.1, 0.8, 0.7]}}, "log10_reverse_rate_constant_per_second": {"r²SCAN+rVV10": [2.8, 4.6, 5.9], "rev-vdW-DF2": [2.5, 4.4, 5.7], "optB88-vdW": [3.2, 5.0, 6.2], "spread": [0.7, 0.6, 0.5]}, "log10_chance_that_a_colliding_molecule_reacts_before_it_leaves": {"r²SCAN+rVV10": [-16.7, -14.5, -13.0], "rev-vdW-DF2": [-17.2, -14.9, -13.3], "optB88-vdW": [-12.8, -11.4, -10.4], "spread": [4.4, 3.5, 2.9]}, "log10_rate_per_site_per_second_if_it_were_the_only_reaction": {"r²SCAN+rVV10": [-12.5, -10.4, -8.9], "rev-vdW-DF2": [-13.0, -10.8, -9.2], "optB88-vdW": [-8.8, -7.3, -6.3], "spread": [4.2, 3.5, 2.9]}}]}}, "on_the_layer_with_one_molecule_missing": {"the_layer_alone": {"room_above_the_roomiest_site_Å": 3.1, "work_function_eV": 4.35, "dipole_e_Å": 0.5}, "binding": {"value": {"quantity": "adsorption energy of the whole precursor, which is negative where it binds", "eV": {"r²SCAN+rVV10": -1.11, "optB88-vdW": -1.25, "rev-vdW-DF2": -0.96}, "agreement": "The slab's 3 methods with dispersion agree on the sign, and span 0.29 eV, or 26% of r²SCAN+rVV10's value."}, "held_by": "no bond or hydrogen bond, going by distances", "shortest_distances_Å": {"its H to the face's Cu": 2.59}, "height_of_its_Ru_above_the_undisturbed_layer's_highest_heavy_atom_Å": 0.9, "bader_charge_of_the_bound_molecule_e": 0.02}, "reactions": [{"sort": "scission of its Ru–EtCp bond", "equation": "Ru(EtCp)₂ → Ru(EtCp)* + EtCp*", "outcome": "Its products didn't keep their bonds as DFT relaxed them."}, {"sort": "scission of one of its C–H bonds", "equation": "Ru(EtCp)₂ → C₁₄H₁₇Ru* + H*, by C–H scission"}, {"sort": "an attack at the N that anchors the inhibitor, with a ligand going to the face's Cu", "equation": "[C₄H₄N]* + Ru(EtCp)₂ → EtCp* + [C₄H₄N]Ru(EtCp)*", "outcome": "Its products didn't keep their bonds as DFT relaxed them."}], "rates": {"celsius": [150, 250, 350], "gas_pressure_Pa": 10, "log10_collisions_with_a_site_per_second": [4.2, 4.1, 4.1], "the_whole_molecule": {"vibrations": "estimated", "entropy_of_adsorption_J_per_mol_K_at_250_C_and_1_bar": -198, "desorption": {"log10_prefactor_per_second_at_250_C": 18.2, "arrhenius_activation_energy_eV_at_250_C": {"r²SCAN+rVV10": 1.0, "rev-vdW-DF2": 0.84, "optB88-vdW": 1.14}, "log10_rate_constant_per_second": {"r²SCAN+rVV10": [6.4, 8.7, 10.2], "rev-vdW-DF2": [8.2, 10.1, 11.4], "optB88-vdW": [4.7, 7.3, 9.0], "spread": [3.5, 2.8, 2.4]}}, "log10_share_of_sites_taken_if_it_did_not_react": {"r²SCAN+rVV10": [-2.2, -4.5, -6.1], "rev-vdW-DF2": [-4.0, -6.0, -7.3], "optB88-vdW": [-0.6, -3.2, -4.9], "spread": [3.4, 2.8, 2.4]}}, "reactions": [{"equation": "Ru(EtCp)₂ → C₁₄H₁₇Ru* + H*, by C–H scission"}]}}, "run_times": ["annealing of the layer with the learned potential PET-MAD and D3(BJ), 2 runs (153 to 162 atoms): 418 to 434 s each on 16 vCPUs (Intel Xeon).", "search for the precursor's poses on the layer with the learned potential PET-MAD and D3(BJ), 2 runs (186 to 195 atoms): 829 to 892 s each on 16 vCPUs (AMD EPYC).", "search for the precursor's reaction in the layer with the learned potential PET-MAD and D3(BJ), 6 runs (186 to 195 atoms): 2,333 to 3,951 s each on 16 vCPUs (AMD EPYC, Intel Xeon).", "r²SCAN+rVV10 relaxation of a molecule in the DFT code, with the learned potential PET-MAD choosing the steps (33 atoms): 253 s on 16 vCPUs (AMD EPYC).", "r²SCAN+rVV10 single point of a molecule in the DFT code, with a search for lower electronic states (33 atoms): 33 s on 16 vCPUs (AMD EPYC).", "r²SCAN+rVV10 relaxation, with the learned potential PET-MAD choosing the steps, 20 runs (153 to 195 atoms): 87 to 2,205 s each on 16 vCPUs (AMD EPYC, Intel Xeon).", "anneals by molecular dynamics, and relaxations with a learned potential, and not DFT, 6 runs (186 to 195 atoms): 78 to 268 s each on one shared H100.", "r²SCAN+rVV10 single point, with a search for lower electronic states, 10 runs (153 to 195 atoms): 956 to 4,615 s each on 16 vCPUs (AMD EPYC, Intel Xeon).", "r²SCAN+rVV10 held relaxation, with the learned potential PET-MAD choosing the steps (195 atoms): 1,101 s on 16 vCPUs (Intel Xeon).", "r²SCAN+rVV10 search for a saddle in the DFT code, with the learned potential PET-MAD choosing the steps, 4 runs (186 to 195 atoms): 366 to 2,006 s each on 16 vCPUs (AMD EPYC, Intel Xeon).", "a run of the DFT code that needed more memory (195 atoms): 3,267 s on 16 vCPUs (Intel Xeon).", "r²SCAN+rVV10 single point, with a search for lower electronic states (195 atoms): 2,610 s on 32 vCPUs (Intel Xeon).", "rev-vdW-DF2 single point, with a search for lower electronic states, 11 runs (153 to 195 atoms): 523 to 2,688 s each on 16 vCPUs (AMD EPYC, Intel Xeon).", "optB88-vdW single point, with a search for lower electronic states, 11 runs (153 to 195 atoms): 541 to 2,896 s each on 16 vCPUs (AMD EPYC, Intel Xeon).", "rev-vdW-DF2 single point of a molecule in the DFT code, with a search for lower electronic states (33 atoms): 31 s on 16 vCPUs (Intel Xeon).", "optB88-vdW single point of a molecule in the DFT code, with a search for lower electronic states (33 atoms): 23 s on 16 vCPUs (AMD EPYC)."]}